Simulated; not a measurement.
{"series": "cyclo[CCCH2CHCHCCHCH]*, on the clean faces of conductors", "what_changes": "the face", "about": "These values are gathered from the members' own records, and the series may have further members that aren't given here. A pair of members is compared in the methods that have both. The methods disagree on it if two put it in opposite orders, each by more than any stated margin, and it's otherwise too close to tell if one is within that margin. Signs are counted likewise. A percentage is null where the mean size is within the margin. Agreement between methods doesn't show that they're right.", "quantities": [{"quantity": "the energy of 8 CH4(g) → cyclo[CCCH2CHCHCCHCH]* + 13 H2(g), in eV", "methods_and_checks": ["Plane-wave PAW DFT. rev-vdW-DF2 made the structures and vibrations, from starts that learned potentials proposed, and r²SCAN+rVV10, optB88-vdW and RPBE are single points on those structures. optB88-vdW is close kin to rev-vdW-DF2, so their agreement shows little, and RPBE has no dispersion, so it binds large fragments too weakly. A star marks what is adsorbed. Each fragment is alone in its cell on a clean face, where a film that grows is crowded and rough. Energies are electronic, with no zero-point energy unless they say so. Against 9 binding energies of H, O and small molecules on Ru, Rh and Ir, derived from measurements, the mean absolute error was 0.33 eV (29% of the mean size) in rev-vdW-DF2, 0.49 (43%) in r²SCAN+rVV10, 0.33 (29%) in optB88-vdW and 0.29 (25%) in RPBE. In rev-vdW-DF2, all of them were too strong. RPBE's error is mostly that of NH₃ and two alkanes, which it binds too weakly or not at all. In rev-vdW-DF2, 7 differences between them of over 0.2 eV (0.61 on average) were 25% off, and 100% had the right sign. So rev-vdW-DF2 missed our pass mark (0.2 eV and 25%, with differences under 50% off and 85% right in sign). Trends between faces are barely tested. No measured case had a halogen, a precursor or a large ligand, or was on Mo or a compound."], "members": [{"member": "IrAl(110)", "rev-vdW-DF2": 9.08, "r²SCAN+rVV10": 10.08, "optB88-vdW": 9.26, "RPBE": 11.72}, {"member": "Rh(111)", "rev-vdW-DF2": 7.77, "r²SCAN+rVV10": 8.66, "optB88-vdW": 8.01, "RPBE": 10.87}], "agreement": {"margin": 0.05, "all methods but RPBE": {"on_each_member's_sign": {"agree": 2, "disagree": 0}, "on_each_pair's_order": {"agree": 1, "disagree": 0}}, "all methods": {"on_each_member's_sign": {"agree": 2, "disagree": 0}, "on_each_pair's_order": {"agree": 1, "disagree": 0}}, "r²SCAN+rVV10 against rev-vdW-DF2": {"on_each_member's_sign": {"agree": 2, "disagree": 0}, "on_each_pair's_order": {"agree": 1, "disagree": 0}, "mean_difference": 0.945, "mean_absolute_difference_as_percent_of_the_mean_size": 11.2, "mean_absolute_difference_in_changes_between_members_as_percent_of_their_mean_size": 8.4}, "optB88-vdW against rev-vdW-DF2": {"on_each_member's_sign": {"agree": 2, "disagree": 0}, "on_each_pair's_order": {"agree": 1, "disagree": 0}, "mean_difference": 0.21, "mean_absolute_difference_as_percent_of_the_mean_size": 2.5, "mean_absolute_difference_in_changes_between_members_as_percent_of_their_mean_size": 4.6}, "RPBE against rev-vdW-DF2": {"on_each_member's_sign": {"agree": 2, "disagree": 0}, "on_each_pair's_order": {"agree": 1, "disagree": 0}, "mean_difference": 2.87, "mean_absolute_difference_as_percent_of_the_mean_size": 34.1, "mean_absolute_difference_in_changes_between_members_as_percent_of_their_mean_size": 35.1}}}]}